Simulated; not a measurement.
{"formula": "Mg4Ag5Sn", "space_group": "P4/mmm", "property": "orbital make-up of the electronic states", "method": {"name": "r²SCAN, with Löwdin's projections of the states", "program": "our DFT code", "known_error": "In our tests on 61 crystals, our DFT code and VASP agreed within 0.05 eV on a centre and 1 point on a share nine times in ten, but another choice of orbitals often changes a share by 10 to 60% of itself, and typically moves a centre by 0.1 eV, or by 0.3 for an early metal's d and 0.7 for a metal's p."}, "notes": ["Our DFT code projects the states on free atoms' orbitals, made orthogonal by Löwdin's method, and our own script averages over energy, so counts and shares are approximate.", "A shell's centre is the mean energy of the middle 80% of its filled states, over all its element's atoms, and its marks are the means around their 10% and 90% points. Its count includes its share of the bonds, so a formally empty shell has one too.", "Energies are from the Fermi level, and states are counted down to −12 eV, or −17 for Sn 5s and Sn 5p. A shell may have gaps between its marks, so its centre is a mean and needn't be a level. Weight in a distant band can pull a mark far out, and the centre too.", "Densities of states are of both spins, and are converged to about 5%, except beside narrow peaks and in dips. Those at the Fermi level are averaged over about 0.1 eV, so beside a steep edge they take in its tail.", "These states are calculated without spin–orbit coupling, which would split Sn 5p."], "caution": "Some of these results are doubtful; see the notes after them.", "structure": {"cell": {"a": 3.373, "c": 16.438}, "sites": [["Mg", "2g", 0, 0, 0.0971], ["Mg", "2g", 0, 0, 0.2912], ["Ag", "1c", 0.5, 0.5, 0], ["Ag", "2h", 0.5, 0.5, 0.1969], ["Ag", "2h", 0.5, 0.5, 0.386], ["Sn", "1b", 0, 0, 0.5]], "relaxed_in": "r²SCAN", "starting_structure": "a calculated one from the Alexandria database"}, "values": {"filled_shells": {"Ag 4d": {"electrons_per_atom": 9.9, "centre_eV": -5.39, "lower_mark_eV": -6.1, "upper_mark_eV": -4.6}, "Sn 5s": {"electrons_per_atom": 1.7, "centre_eV": -7.03, "lower_mark_eV": -10.0, "upper_mark_eV": -1.6}, "Sn 5p": {"electrons_per_atom": 3.1, "centre_eV": -3.41, "lower_mark_eV": -7.2, "upper_mark_eV": -0.6}}, "states_at_the_fermi_level_per_eV_per_atom": 0.25, "mean_states_per_eV_per_atom_in_ranges_from_the_fermi_level": {"−1.5 to 0 eV": 0.3, "−0.3 to 0 eV": 0.28, "0 to 0.3 eV": 0.22, "0 to 1.5 eV": 0.27}, "shares_at_the_fermi_level_percent": {"Sn 5p": 19, "Ag 4d": 5, "Sn 5s": 3, "the rest": 73}, "states_at_the_fermi_level_per_eV_per_atom_of_its_element": {"Ag 4d": 0.027, "Sn 5s": 0.08, "Sn 5p": 0.47}}, "ground_state": {"method": "r²SCAN", "program": "our DFT code", "energy_above_hull_meV_per_atom": 38, "magnetic_order": "none"}, "notes_on_the_results": {"notes": ["Within 1.5 eV of the Fermi level the density of states, per eV and atom and averaged over about 0.1 eV, is highest (0.36) at +0.85 eV. Within 1.5 eV of the Fermi level it is lowest (0.20) at +0.35 eV.", "The rest of the states lies in shells that aren't named, such as most elements' outer s, or in no orbital, as between the atoms. At the Fermi level it is so large that the named shells are a poor description. Most metals' empty p shells aren't projected on, so their neighbours' counts and shares take in part of that weight."]}, "run_times": {"this_property": ["Our DFT code, r²SCAN single point with density of states (10 atoms, 363 k-points, 1,444-point k-mesh for the density of states): 16 s on 16 vCPUs (AMD EPYC)."]}}